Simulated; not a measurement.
{"formula": "TaNb3Mo", "space_group": "P-1", "property": "orbital make-up of the electronic states", "method": {"name": "r²SCAN, with Löwdin's projections of the states", "program": "our DFT code", "known_error": "In our tests on 61 crystals, our DFT code and VASP agreed within 0.05 eV on a centre and 1 point on a share nine times in ten, but another choice of orbitals often changes a share by 10 to 60% of itself, and typically moves a centre by 0.1 eV, or by 0.3 for an early metal's d and 0.7 for a metal's p."}, "notes": ["Our DFT code projects the states on free atoms' orbitals, made orthogonal by Löwdin's method, and our own script averages over energy, so counts and shares are approximate.", "A shell's centre is the mean energy of the middle 80% of its filled states, over all its element's atoms, and its marks are the means around their 10% and 90% points. Its count includes its share of the bonds, so a formally empty shell has one too.", "Energies are from the Fermi level, and states are counted down to −17 eV. A shell may have gaps between its marks, so its centre is a mean and needn't be a level. Weight in a distant band can pull a mark far out, and the centre too.", "Densities of states are of both spins, and are converged to about 5%, except beside narrow peaks and in dips. Those at the Fermi level are averaged over about 0.1 eV, so beside a steep edge they take in its tail.", "The rest of the states lies in shells that aren't named, such as most elements' outer s, or in no orbital, as between the atoms. Most metals' empty p shells aren't projected on, so their neighbours' counts and shares take in part of that weight.", "These states are calculated without spin–orbit coupling, which would split Ta 5d."], "structure": {"cell": {"a": 5.445, "b": 5.435, "c": 6.479, "alpha": 72.8, "beta": 72.79, "gamma": 84.63}, "sites": [["Ta", "2i", 0.1969, 0.6134, 0.2969], ["Nb", "2i", 0.2018, 0.6095, 0.798], ["Nb", "2i", 0.3858, 0.1983, 0.6038], ["Nb", "2i", 0.3872, 0.1951, 0.1045], ["Mo", "1a", 0, 0, 0], ["Mo", "1b", 0, 0, 0.5]], "relaxed_in": "r²SCAN", "starting_structure": "a calculated one from the Alexandria database"}, "values": {"filled_shells": {"Ta 5d": {"electrons_per_atom": 3.9, "centre_eV": -1.83, "lower_mark_eV": -3.5, "upper_mark_eV": -0.3}, "Nb 4d": {"electrons_per_atom": 4.2, "centre_eV": -1.81, "lower_mark_eV": -3.6, "upper_mark_eV": -0.3}, "Mo 4d": {"electrons_per_atom": 5.3, "centre_eV": -1.94, "lower_mark_eV": -3.6, "upper_mark_eV": -0.5}}, "states_at_the_fermi_level_per_eV_per_atom": 1.11, "mean_states_per_eV_per_atom_in_ranges_from_the_fermi_level": {"−1.5 to 0 eV": 1.31, "−0.3 to 0 eV": 1.28, "0 to 0.3 eV": 0.91, "0 to 1.5 eV": 0.56}, "shares_at_the_fermi_level_percent": {"Nb 4d": 56, "Ta 5d": 18, "Mo 4d": 11, "the rest": 14}, "states_at_the_fermi_level_per_eV_per_atom_of_its_element": {"Ta 5d": 1.02, "Nb 4d": 1.04, "Mo 4d": 0.62}}, "ground_state": {"method": "r²SCAN", "program": "our DFT code", "energy_above_hull_meV_per_atom": 16, "magnetic_order": "none"}, "notes_on_the_results": {"notes": ["Within 1.5 eV of the Fermi level the density of states, per eV and atom and averaged over about 0.1 eV, is highest (1.52) at −0.55 eV. It stays above half of that from −2.12 to +0.23 eV, which reaches beyond those 1.5 eV. Within 1.5 eV of the Fermi level it is lowest (0.41) at +0.90 eV."]}, "run_times": {"this_property": ["Our DFT code, r²SCAN single point with density of states (10 atoms, 294 k-points, 1,859-point k-mesh for the density of states): 80 s on 16 vCPUs (AMD EPYC)."]}}